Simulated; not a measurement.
{"formula": "Pd5Au2Bi", "space_group": "I4/mmm", "property": "optical response and colour of a metal", "method": {"name": "r²SCAN", "program": "dft", "known_error": "In our tests on 21 metals, its reflectance near 633 nm missed the measured one by 4 percentage points in the median, but by 19 to 28 in copper, TiN and AuAl₂, and in an earlier test by 38 in VN."}, "notes": ["The spectrum is that of independent particles, without local fields or spin–orbit coupling. The free electrons' damping isn't calculated, but taken as 0.1 eV. The transitions between bands are smeared by 0.1 eV, and their lifetimes, which would smooth peaks and dips, are left out.", "A reflectance is a flat surface's at normal incidence, and the colour is that of its mirror reflection in daylight. They and ε are means over polarisations. The film is free-standing and has that mean ε, and the sunlight is AM1.5G. The sphere is far smaller than the wavelength, and a value for a range is a mean over photon energy.", "r²SCAN puts the filled d bands of Au too high, so any transitions from them begin too low, in a true metal by some tenths of an eV.", "The lowest plasmon is taken as the first energy at which ε₁ rises through zero with an ε₂ under 2, or under 5 if that zero is sharp."], "values": {"unscreened_plasma_energy_of_free_electrons_eV": 4.2, "least_unscreened_plasma_energy_over_polarisations_eV": 4.05, "polarisation_of_plasmon_and_onset": "none, as they are those of the mean ε", "lowest_plasmon_eV": null, "interband_onset_eV": null, "reflectance_percent": {"450 nm": 57, "550 nm": 63, "633 nm": 64, "650 nm": 64}, "permittivity_at_633_nm": {"ε1": -9.0, "ε2": 24}, "interband_ε2": {"0.5 eV": 64, "0.75 eV": 52, "1 eV": 52, "1.25 eV": 44, "1.5 eV": 35, "2 eV": 23, "3 eV": 11, "5 eV": 6.4}, "plasmonic_quality_−ε1/ε2_at_633_nm": 0.38, "colour_CIELAB": {"L*": 83, "a*": 0, "b*": 5, "C*": 5}, "sunlight_absorbed_by_an_opaque_piece_percent": 35, "daylight_through_a_10_nm_film_percent": 22, "width_of_hyperbolic_range_eV": 0.0, "absorption_of_a_small_sphere_in_water_um2_per_um3": {"400 to 700 nm": 18, "700 to 1350 nm": 3.7}, "mean_interband_ε2_from_800_to_2500_nm": 48}, "structure": {"cell": {"a": 4.146, "c": 15.495}, "sites": [["Pd", "2a", 0, 0, 0], ["Pd", "8g", 0, 0.5, 0.1262], ["Au", "4e", 0, 0, 0.2488], ["Bi", "2b", 0, 0, 0.5]], "relaxed_in": "r²SCAN", "starting_structure": "a calculated one from the Alexandria database"}, "ground_state": {"method": "r²SCAN", "program": "dft", "energy_above_hull_meV_per_atom": 0, "magnetic_order": "none"}, "notes_on_the_results": {"notes": ["The free electrons' plasma energy is 4.20 eV (4.0 across c and 4.5 along c). The mean ε₁ first rises through zero at 0.73 eV, but with an ε₂ of 55 that is too damped to count as a plasmon. The mean ε has no plasmon up to 24 eV.", "The mean ε₂ of the transitions between bands is already over 1 at 0.3 eV, the lowest energy that is looked at, so no onset is given.", "The absorption of a small sphere of it in water has no strong, clear peak between 0.5 and 5 eV, but rises to 74 μm² per μm³ by 5 eV. The sphere's plasmon needs ε₁ near −3.5 and a small ε₂.", "From 0.71 eV to 1.11 eV, ε₁ is negative for one polarisation and positive for another, and that is the widest of several such stretches. But to count as hyperbolic it has to be larger in size than ε₂ in both, and no such range is 0.05 eV wide. Within that stretch it comes nearest at 0.88 eV, where ε is 7.5 + 51i across c and −12 + 65i along c."]}, "run_times": {"this_property": ["r²SCAN single point with independent-particle optics (8 atoms, 512 k-points, 140 bands, k·p interpolation between the k-points): 79 s on 4 vCPUs (AMD EPYC)."]}}